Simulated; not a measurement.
{"formula": "BaTiSe2S", "space_group": "P4/mmm", "property": "Bader charges", "method": {"name": "r²SCAN+rVV10, with Bader's analysis of the density", "program": "our DFT code", "known_error": "In our tests on over 100 crystals, our DFT code's and VASP's mean charges of an element differed by 0.01 e in the median, and by about 0.3 e at most, in perchlorates, where our DFT code's match a calculation with all the electrons."}, "notes": ["A Bader charge is not an oxidation state: in a salt it's usually smaller, and in an alloy it also counts how the atoms share the space.", "Our own script averages the atoms' charges, and gives any maximum of the density on a bond between two like atoms of a non-metal or metalloid to those atoms.", "Electrons between the atoms, as in an electride, count as an atom's unless the density has a maximum there."], "values": {"mean_charges_e": {"Ba": 1.51, "Ti": 1.78, "Se": -1.09, "S": -1.11}, "mean_basin_volumes_Å3": {"Ba": 26.5, "Ti": 9.2, "Se": 29.8, "S": 26.4}}, "structure": {"cell": {"a": 5.074, "c": 4.732}, "sites": [["Ba", "1a", 0, 0, 0], ["Ti", "1d", 0.5, 0.5, 0.5], ["Se", "2e", 0, 0.5, 0.5], ["S", "1c", 0.5, 0.5, 0]], "relaxed_in": "r²SCAN+rVV10", "starting_structure": "a calculated one from the Alexandria database"}, "ground_state": {"method": "r²SCAN+rVV10", "program": "our DFT code", "energy_above_hull_meV_per_atom": 82, "magnetic_order": "none"}, "run_times": {"this_property": ["Our DFT code, r²SCAN+rVV10 single point with Bader charges (5 atoms, 686 k-points): 35 s on 4 vCPUs (Intel Xeon)."]}}